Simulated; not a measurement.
{"formula": "Pd2ZnIn", "space_group": "Fm-3m", "property": "Bader charges", "method": {"name": "r²SCAN, with Bader's analysis of the density", "program": "our DFT code", "known_error": "In our tests on over 100 crystals, our DFT code's and VASP's mean charges of an element differed by 0.01 e in the median, and by about 0.3 e at most, in perchlorates, where our DFT code's match a calculation with all the electrons."}, "notes": ["A Bader charge is not an oxidation state: in a salt it's usually smaller, and in an alloy it also counts how the atoms share the space.", "Our own script averages the atoms' charges, and gives any maximum of the density on a bond between two like atoms of a non-metal or metalloid to those atoms.", "Electrons between the atoms, as in an electride, count as an atom's unless the density has a maximum there."], "values": {"mean_charges_e": {"Pd": -0.57, "Zn": 0.44, "In": 0.69}, "mean_basin_volumes_Å3": {"Pd": 17.8, "Zn": 12.3, "In": 15.2}}, "structure": {"cell": {"a": 6.316}, "sites": [["Pd", "8c", 0.25, 0.25, 0.25], ["Zn", "4a", 0, 0, 0], ["In", "4b", 0.5, 0.5, 0.5]], "relaxed_in": "r²SCAN", "starting_structure": "a calculated one from the Alexandria database"}, "ground_state": {"method": "r²SCAN", "program": "our DFT code", "energy_above_hull_meV_per_atom": 27, "magnetic_order": "none"}, "run_times": {"this_property": ["Our DFT code, r²SCAN single point with Bader charges (4 atoms, 15×15×15 k-mesh): 11 s on 4 vCPUs (AMD EPYC)."]}}